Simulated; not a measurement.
{"formula": "Sc2NiGa3", "space_group": "Cm", "property": "relaxed structure and formation energy", "method": {"name": "r²SCAN", "program": "dft", "known_error": "On alloys and other crystals with few anions or none in our tests, it missed measured formation enthalpies by 0.05 eV per atom and volumes by 1.5% on average. Its competing phases and elements may have used any of our builds. Put on one zero, their energies agreed within 0.13 meV per atom in nine of ten, but about one magnetic run in fifty ended in another state."}, "notes": ["A learned potential took the relaxation's first steps, and DFT finished it. No distortion of lower symmetry was looked for, except any that an order of spins or orbitals brings, so the crystal may be unstable against one.", "The hull is built from a list of measured and predicted phases of these elements, in the same method. Most of those were relaxed by a learned potential and then loosely by DFT, which in a few left the potential's cell as it was.", "In our tests the cohesive energies of 22 transition metals missed by 0.4 eV per atom on average, and a compound carries its elements' errors in proportion.", "The states at the Fermi level are averaged over about 0.1 eV.", "A label such as Sc1 counts that element's sites, in the structure's order.", "The formation energy is relative to hcp Sc (ferromagnetic in r²SCAN, unlike the real metal; the moments lower that metal by about 40 meV per Sc atom), ferromagnetic fcc Ni and α-Ga.", "Our list of phases has no other structure of this formula, so none was compared."], "values": {"formation_energy_eV_per_atom": -0.669, "energy_above_hull_meV_per_atom": 42, "cohesive_energy_eV_per_atom": 4.21, "band_gap_eV": 0.0, "states_at_fermi_level_per_eV_per_atom": 0.47, "unenhanced_sommerfeld_coefficient_mJ_per_K2_per_mol_of_atoms": 1.12, "density_g_per_cm3": 5.94, "volume_Å3_per_atom": 16.68, "magnetic_order": "none", "dimensions_of_bonding": 3, "is_polar": true, "nearest_neighbours_Å": {"Ni–Ga": 2.37, "Ga–Ga": 2.52, "Sc–Ga": 2.85, "Sc–Ni": 2.85}, "neighbours": {"Sc1": "9 Ga at 2.86 to 3.09 Å, 3 Ni (1 at 2.95 and 2 at 3.06 Å) and 2 Sc at 3.33 and 3.34 Å", "Sc2": "3 Ni (1 at 2.85 and 2 at 2.91 Å), 9 Ga at 2.85 to 3.23 Å and 2 Sc at 3.33 and 3.34 Å", "Ni": "4 Ga (3 at 2.37 and 1 at 2.54 Å) and 6 Sc at 2.85 to 3.06 Å", "Ga1": "3 Ga (2 at 2.52 and 1 at 2.56 Å), 1 Ni at 2.54 Å and 6 Sc at 2.85 to 3.09 Å", "Ga2": "1 Ni at 2.37 Å, 3 Ga (2 at 2.52 and 1 at 2.89 Å) and 6 Sc (4 at 2.88, 1 at 2.91 and 1 at 3.23 Å)", "Ga3": "2 Ni at 2.37 Å, 2 Ga at 2.56 and 2.89 Å and 6 Sc at 2.86 to 2.99 Å"}, "lowest_mixture_of_other_formulas": [{"formula": "Sc3NiGa5", "space_group": "P-62m", "share_of_atoms": 0.75, "formation_energy_eV_per_atom": -0.721, "structure_is_by_analogy": true}, {"formula": "ScNiGa", "space_group": "Pnma", "share_of_atoms": 0.25, "formation_energy_eV_per_atom": -0.68, "structure_is_by_analogy": true}], "energy_above_that_mixture_meV_per_atom": 42}, "structure": {"cell": {"a": 9.718, "b": 4.197, "c": 6.579, "beta": 131.77}, "sites": [["Sc", "2a", 0, 0, 0], ["Sc", "2a", 0.0729, 0, 0.5724], ["Ni", "2a", 0.3617, 0, 0.5627], ["Ga", "2a", 0.3677, 0, 0.1834], ["Ga", "2a", 0.6805, 0, 0.9542], ["Ga", "2a", 0.7087, 0, 0.4195]], "relaxed_in": "r²SCAN", "before_relaxation": {"source": "a calculated one from the Alexandria database", "space_group": "Cm", "cell": {"a": 9.791, "b": 4.253, "c": 6.576, "beta": 131.52}, "sites": [["Sc", "2a", 0, 0, 0], ["Sc", "2a", 0.067, 0, 0.5649], ["Ni", "2a", 0.3571, 0, 0.5584], ["Ga", "2a", 0.3643, 0, 0.1761], ["Ga", "2a", 0.6771, 0, 0.9446], ["Ga", "2a", 0.7061, 0, 0.4208]]}}, "notes_on_the_results": {"notes": ["The relaxed crystal is itself among the listed phases, one from Alexandria.", "No lower state came from starting with parallel or opposed spins."]}, "run_times": {"relaxation_and_ground_state": ["The learned potential PET-OMat, first guess at the structure, which DFT may not use (6 atoms): 9 s on 4 vCPUs (Intel Xeon).", "r²SCAN single point, 11 runs: from 8 s (6 atoms, 360 k-points, light settings) to 76 s (12 atoms, 180 k-points, spin-polarised, light settings) on 4 vCPUs, summing to 6.7 min.", "r²SCAN relaxation (6 atoms, 384 k-points, 5 steps): 39 s on 4 vCPUs (Intel Xeon).", "r²SCAN single point with band energies (6 atoms, 480 k-points, bands at 641 k-points): 46 s on 4 vCPUs (Intel Xeon Platinum 8488C).", "Together these used 33 vCPU-minutes."]}}